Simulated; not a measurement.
{"material": "amorphous Sn₃₆In₂₈Zn₁₈Zr₁₈ oxide", "nominal_atomic_percent": {"In": 10.45, "O": 62.69, "Sn": 13.43, "Zn": 6.72, "Zr": 6.72}, "how_its_cells_were_made": "The learned potential PET-MAD-S 1.6 cooled 6 melts of about 99 atoms (starting temperature 3300 to 4000 K) at 73 to 270 K/ps, with its pressure corrected to DFT's, to 45% of their starting temperature, and then to 300 K in a few ps. VASP, in r²SCAN+rVV10 without spin, then relaxed each glass's atoms and volume at 0 K. Springs kept the hot anions from pairing. So fast a quench leaves more disorder than a real glass has, and the composition may really crystallise or unmix.", "cell": "Number 1 of 6. One cell's values scatter about the glass's.", "atoms_in_the_cell": {"In": 10, "O": 62, "Sn": 13, "Zn": 7, "Zr": 7}, "structure": {"method": "A learned potential's quench, last relaxed in r²SCAN+rVV10 by our DFT code.", "cubic_cell_side_angstrom": 10.968, "positions_angstrom": {"In": [[6.95, 6.67, 2.7], [3.12, 2.95, 10.63], [7.58, 0.7, 7.35], [1.56, 3.31, 2.84], [2.04, 6.63, 5.0], [0.43, 8.79, 0.18], [2.41, 8.63, 7.95], [1.15, 0.67, 8.91], [0.51, 3.86, 6.24], [9.15, 3.91, 1.62]], "O": [[2.27, 4.94, 6.3], [3.53, 2.54, 2.61], [10.61, 4.73, 8.11], [9.86, 3.15, 5.14], [8.55, 6.52, 8.78], [10.71, 0.37, 10.32], [10.13, 3.71, 10.63], [5.72, 8.02, 1.34], [3.0, 6.92, 0.97], [10.83, 5.84, 5.5], [7.48, 1.92, 5.65], [6.23, 7.35, 7.26], [6.79, 10.18, 6.07], [5.79, 6.26, 9.92], [0.31, 6.52, 10.78], [4.62, 9.36, 10.36], [9.3, 10.36, 7.77], [5.62, 1.86, 3.8], [3.36, 1.32, 6.06], [3.19, 9.9, 1.83], [0.14, 10.25, 1.87], [2.96, 8.13, 3.73], [3.41, 7.32, 6.46], [7.4, 2.77, 0.78], [9.52, 8.69, 10.38], [10.63, 2.42, 2.35], [7.21, 4.0, 9.33], [2.41, 4.24, 9.09], [1.29, 10.29, 7.21], [2.11, 5.31, 3.36], [5.23, 0.78, 0.37], [0.56, 7.82, 2.14], [0.3, 7.85, 7.6], [8.47, 1.65, 9.09], [5.81, 1.63, 8.13], [8.66, 8.07, 2.79], [8.27, 10.66, 0.74], [8.23, 5.74, 4.15], [6.24, 10.27, 2.52], [2.06, 1.35, 0.54], [0.48, 8.42, 4.68], [5.76, 7.78, 4.2], [8.12, 5.77, 0.96], [1.7, 4.22, 0.75], [4.17, 9.68, 7.43], [5.72, 5.02, 2.11], [8.15, 4.92, 6.78], [2.0, 0.14, 4.02], [8.6, 0.25, 3.53], [0.73, 2.05, 7.42], [7.68, 3.32, 3.18], [3.19, 1.09, 9.26], [6.97, 10.6, 9.53], [5.14, 4.69, 7.48], [9.14, 7.89, 5.86], [4.68, 10.34, 4.48], [10.57, 0.1, 5.31], [1.44, 2.61, 4.76], [5.06, 3.35, 10.96], [10.52, 5.39, 2.49], [1.92, 9.63, 9.96], [3.07, 6.96, 9.09]], "Sn": [[3.45, 5.55, 7.71], [3.76, 1.18, 4.1], [9.75, 6.44, 7.17], [4.67, 8.93, 2.97], [10.44, 9.35, 6.4], [1.36, 0.92, 5.85], [1.36, 6.06, 1.66], [1.49, 9.39, 3.15], [3.35, 10.83, 10.97], [0.65, 4.77, 9.9], [6.76, 5.65, 8.16], [8.97, 10.56, 9.78], [8.05, 3.85, 5.07]], "Zn": [[9.88, 1.56, 4.06], [9.12, 9.86, 2.29], [6.55, 4.91, 0.11], [0.17, 1.1, 1.09], [9.07, 3.51, 8.99], [4.3, 0.62, 7.62], [9.04, 6.83, 10.64]], "Zr": [[6.83, 0.3, 4.33], [9.89, 6.9, 3.84], [6.49, 2.03, 9.95], [6.37, 10.02, 0.52], [4.36, 7.39, 10.68], [5.81, 3.08, 2.11], [5.37, 8.63, 6.17]]}}, "density": {"method": "The volume that VASP's r²SCAN+rVV10 gave after the learned potential's quench.", "known_error": "It was 4% from the measured density (root mean square) in 45 oxide glasses and dense films.", "g_per_cm3": 6.01}, "thermal_conductivity": {"method": "Calculated by the harmonic theory of Allen and Feldman, in r²SCAN+rVV10 without spin, by our plane-wave PAW DFT code. That relaxed the cell's atoms again at its volume, to 0.003 eV/Å, and found its force constants by perturbation theory, at 500 eV and Γ. They were interpolated to 4×4×4 wavevectors, with the long-ranged forces of the Born charges. A mode's diffusivity sums its couplings to the others by the heat flux, and we gave that sum's delta function a Gaussian's standard deviation of 1 meV, which is four spacings of the lower half of the modes. The modes have Bose–Einstein statistics, and the structure is frozen at every temperature. Anharmonicity, the long free paths of sound waves, any electrons' heat and a film's interfaces are left out.", "known_error": "It usually reads low, and it failed its check on films. For about 55 bulk oxide glasses at room temperature, it gave a median 0.8 of the measured value, and 0.65 to 1.1 for eight in ten. About a quarter of those were measured as diffusivities, which we multiplied by our own heat capacities. For 19 oxide and nitride films the median was 0.8 too, but that range was 0.5 to 1.6, and it predicted the changes between one laboratory's films no better than assuming none. In–Zn and In–Ga–Zn oxides read 0.45 to 0.75, and no oxide of Hf or Zr could be checked. Other temperatures are nearly unchecked, and the cold values can be much lower still, as Si₃N₄'s was at 100 K.", "at_300_k_w_per_m_k": 0.78, "along_x_y_and_z_at_300_k_w_per_m_k": [0.756, 0.771, 0.812], "by_temperature_w_per_m_k": {"100 K": 0.433, "150 K": 0.57, "200 K": 0.665, "250 K": 0.732, "300 K": 0.78, "400 K": 0.838, "500 K": 0.87, "600 K": 0.889}}, "dielectric_response": {"method": "Perturbation theory in r²SCAN+rVV10 by our DFT code, on a shifted 2×2×2 mesh, with the ions' part from the harmonic modes at Γ. One soft mode can dominate that part in a cell.", "known_error": "These weren't themselves checked against measurements. In 356 oxide cells both constants were a median 2% above those of a method in VASP, whose static constant erred by about 25% against measured oxides. That one was 1.6 to 1.8 times too high for five of nine films with much La or Zr, and only 0.4 to 0.6 of the four highest measured constants, those of Nb₂O₅, SrTa₂O₆, LaLuO₃ and a bismuth borate.", "electronic_dielectric_constant": 4.14, "static_dielectric_constant": 14.0, "mean_born_charges_e": {"In": 3.35, "O": -2.16, "Sn": 3.96, "Zn": 2.2, "Zr": 4.81}}, "notes_on_the_results": {"remarks": ["2 of the 6 melts showed Bragg peaks at first, and ended amorphous only when cooled again, faster."]}, "run_times": ["r²SCAN+rVV10 relaxation, perturbation theory with a field and Allen–Feldman sums in our DFT code (99 atoms): 701 s on 16 vCPUs (AMD EPYC)."]}